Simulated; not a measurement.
{"formula": "TiRhGe", "space_group": "Ima2", "property": "relaxed structure and formation energy", "method": {"name": "r²SCAN", "program": "dft", "known_error": "On alloys and other crystals with few anions or none in our tests, it missed measured formation enthalpies by 0.05 eV per atom and volumes by 1.5% on average. Its competing phases and elements may have used one too. Put on one zero, their energies agreed within 0.13 meV per atom in nine of ten, but about one magnetic run in fifty ended in another state."}, "notes": ["A learned potential took the relaxation's first steps, and DFT finished it. No distortion of lower symmetry was looked for, except any that an order of spins or orbitals brings, so the crystal may be unstable against one.", "The hull is built from a list of measured and predicted phases of these elements, in the same method. Most of those were relaxed by a learned potential and then loosely by DFT, which in a few left the potential's cell as it was.", "In our tests the cohesive energies of 22 transition metals missed by 0.4 eV per atom on average, and a compound carries its elements' errors in proportion.", "The states at the Fermi level are averaged over about 0.1 eV.", "A label such as Ti1 counts that element's sites, in the structure's order.", "The formation energy is relative to ω-Ti (lower in r²SCAN than its usual form), fcc Rh and diamond Ge.", "r²SCAN can give a metal moments that are too large, or that the real one lacks, and can choose the wrong order."], "structure": {"cell": {"a": 7.247, "b": 11.31, "c": 6.563}, "sites": [["Ti", "4b", 0.25, 0.0007, 0], ["Ti", "4b", 0.25, 0.225, 0.3478], ["Ti", "4b", 0.25, 0.6953, 0.8776], ["Rh", "4a", 0, 0, 0.3235], ["Rh", "8c", 0.045, 0.6246, 0.2056], ["Ge", "4b", 0.25, 0.0389, 0.5834], ["Ge", "8c", 0.0048, 0.6677, 0.5766]], "relaxed_in": "r²SCAN", "before_relaxation": {"source": "a calculated one from the Materials Project", "space_group": "Ima2", "cell": {"a": 7.138, "b": 11.377, "c": 6.622}, "sites": [["Ti", "4b", 0.25, 0.0009, 0], ["Ti", "4b", 0.25, 0.2278, 0.3499], ["Ti", "4b", 0.25, 0.6934, 0.8838], ["Rh", "4a", 0, 0, 0.3228], ["Rh", "8c", 0.0436, 0.6263, 0.2137], ["Ge", "4b", 0.25, 0.0365, 0.5854], ["Ge", "8c", 0.0061, 0.668, 0.5822]]}}, "values": {"formation_energy_eV_per_atom": -0.833, "energy_above_hull_meV_per_atom": 0, "cohesive_energy_eV_per_atom": 5.5, "band_gap_eV": 0.0, "states_at_fermi_level_per_eV_per_atom": 0.66, "unenhanced_sommerfeld_coefficient_mJ_per_K2_per_mol_of_atoms": 1.55, "density_g_per_cm3": 8.28, "volume_Å3_per_atom": 14.94, "magnetic_order": "ferromagnetic", "kind_of_order_is_decided_in_this_method": true, "net_moment_μB_per_formula_unit": 0.54, "dimensions_of_bonding": 3, "is_polar": true, "nearest_neighbours_Å": {"Rh–Ge": 2.48, "Ti–Ge": 2.61}, "neighbours": {"Ti1": "5 Ge (2 at 2.65, 2 at 2.69 and 1 at 2.77 Å), 6 Rh (2 at 2.79, 2 at 2.82 and 2 at 3.20 Å) and 3 Ti (1 at 3.26, 1 at 3.33 and 1 at 3.41 Å)", "Ti2": "6 Ge (5 at 2.61 to 2.67 and 1 at 3.18 Å), 6 Rh (2 at 2.89, 2 at 3.13 and 2 at 3.37 Å) and 4 Ti (1 at 3.26, 2 at 3.33 and 1 at 3.41 Å)", "Ti3": "5 Ge (2 at 2.68, 2 at 2.69 and 1 at 2.97 Å), 6 Rh (2 at 2.73, 2 at 2.76 and 2 at 2.88 Å) and 1 Ti at 3.33 Å", "Rh1": "4 Ge (2 at 2.49 and 2 at 2.53 Å), 6 Ti (2 at 2.79, 2 at 2.88 and 2 at 3.13 Å) and 2 Rh at 2.89 Å", "Rh2": "4 Ge (1 at 2.48, 2 at 2.50 and 1 at 2.51 Å), 5 Ti at 2.73 to 3.20 Å and 3 Rh (2 at 2.89 and 1 at 2.97 Å)", "Ge1": "6 Rh (2 at 2.48, 2 at 2.50 and 2 at 2.53 Å) and 4 Ti at 2.61 to 3.18 Å", "Ge2": "3 Rh (1 at 2.49, 1 at 2.50 and 1 at 2.51 Å) and 6 Ti at 2.64 to 2.69 Å"}, "shortest_distances_of_other_pairs_Å": {"Ge–Ge": 3.55}, "lowest_mixture_of_other_formulas": [{"formula": "Rh2TiGe", "space_group": "I4/mmm", "share_of_atoms": 0.593, "formation_energy_eV_per_atom": -0.831, "structure_is_from": "OQMD"}, {"formula": "Ti5Ge4", "space_group": "Pnma", "share_of_atoms": 0.333, "formation_energy_eV_per_atom": -0.737, "structure_is_from": "the Materials Project"}, {"formula": "RhGe", "space_group": "Pnma", "share_of_atoms": 0.074, "formation_energy_eV_per_atom": -0.558, "structure_is_from": "the Materials Project"}], "energy_above_that_mixture_meV_per_atom": -54}, "notes_on_the_results": {"notes": ["Another structure of this formula, one built by analogy with a form of TiIrGe, in space group Pnma, lies 13 meV per atom above the crystal.", "The relaxed crystal is itself among the listed phases, one from the Materials Project, and the Materials Project or the COD lists a sample in its space group."]}, "run_times": {"relaxation_and_ground_state": ["r²SCAN single point, 2 runs (18 atoms): 20 s (128 k-points, light settings) and 32 s (32 k-points, spin-polarised) on 4 vCPUs (AMD EPYC).", "r²SCAN single point, 18 runs: from 15 s (18 atoms, 128 k-points, spin-polarised, light settings) to 56 s (18 atoms, 384 k-points, spin-polarised) on 16 vCPUs (AMD EPYC), summing to 8.4 min.", "r²SCAN relaxation, 4 runs: from 26 s (18 atoms, 144 k-points, 5 steps) to 3.0 min (36 atoms, 90 k-points, spin-polarised, 9 steps) on 16 vCPUs (AMD EPYC), summing to 7.1 min.", "r²SCAN single point, 2 runs (18 atoms, 128 k-points, spin-polarised, light settings): 1.7 to 1.8 min each on 16 vCPUs (AMD EPYC).", "r²SCAN relaxation, 2 runs (18 atoms, 144 k-points, spin-polarised, 7 steps): 8.5 to 9.9 min each on 16 vCPUs (AMD EPYC).", "r²SCAN single point with band energies (18 atoms, 384 k-points, bands at 141 k-points, spin-polarised): 99 s on 16 vCPUs (AMD EPYC).", "Together these used 10 vCPU-hours."]}}